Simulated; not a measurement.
{"formula": "CaPdAs", "space_group": "P6_3/mmc", "property": "plasma frequency and Fermi velocity", "method": {"name": "r²SCAN", "program": "The DFT code and BoltzTraP2 26.3.1", "known_error": "In our tests on 28 metals, its plasma frequencies missed the measured ones by 13% in the median and were mostly too high, most of all in the magnets Fe and FeSn, at 1.7 and 2.6 times the measured."}, "notes": ["BoltzTraP2 interpolated the bands from 150 irreducible k-points. The sums over the Fermi surface are at 300 K, without spin–orbit coupling. The plasma frequency is Drude's, unscreened. All electrons are taken to have one mean free path λ, which isn't calculated. Correlations that make electrons heavier are left out."], "structure": {"cell": {"a": 4.23, "c": 8.278}, "sites": [["Ca", "2a", 0, 0, 0], ["Pd", "2c", "1/3", "2/3", 0.25], ["As", "2d", "1/3", "2/3", 0.75]], "relaxed_in": "r²SCAN", "starting_structure": "a calculated one from the Alexandria database"}, "values": {"plasma_frequency_eV": 5.01, "rms_fermi_velocity_1e5_m_per_s": 5.08, "resistivity_times_mean_free_path_1e-16_ohm_m2": 13.0, "lowest_plasma_frequency_eV": 2.23, "highest_plasma_frequency_eV": 5.93, "resistivity_times_mean_free_path_along_best_axis_1e-16_ohm_m2": 10.4, "resistivity_times_mean_free_path_along_worst_axis_1e-16_ohm_m2": 25.6}, "ground_state": {"method": "r²SCAN", "program": "dft", "energy_above_hull_meV_per_atom": 10, "magnetic_order": "none"}, "notes_on_the_results": {"notes": ["The plasma frequency is 5.93 eV in the ab plane and 2.23 along c, with a root mean square of 5.01. On their own k-mesh, these sums have 0.80 states per eV and atom at the Fermi level.", "The resistivity times λ is 10.4 × 10⁻¹⁶ Ω m² in the ab plane and 25.6 along c, with a harmonic mean of 13.0.", "The remaining notes are on the crystal's structure and ground state.", "The crystal lies 10 meV per atom above another structure of this formula, one built by analogy with a form of BaPdAs, in space group P-6m2."]}, "run_times": {"this_property": ["r²SCAN single point with band energies, 2 runs (6 atoms, 405 k-points): 24 s (bands at 64 k-points) and 26 s (bands at 150 k-points) on 4 vCPUs (Intel Xeon).", "r²SCAN single point with band energies (6 atoms, 405 k-points, bands at 320 k-points): 5 s on 16 vCPUs (AMD EPYC).", "BoltzTraP2, band interpolation and Boltzmann transport, 2 runs (6 atoms, 4 bands): 8 s (64 irreducible k-points) and 8 s (150 irreducible k-points) on 4 vCPUs (AMD EPYC).", "Together these used 5.7 vCPU-minutes."]}}